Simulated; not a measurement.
{"formula": "La2NiCuC", "space_group": "P4/mmm", "property": "relaxed structure and formation energy", "method": {"name": "r²SCAN", "program": "dft", "known_error": "On alloys and other crystals with few anions or none in our tests, it missed measured formation enthalpies by 0.05 eV per atom and volumes by 1.5% on average. Its competing phases and elements may have used any of our builds. Put on one zero, their energies agreed within 0.13 meV per atom in nine of ten, but about one magnetic run in fifty ended in another state."}, "notes": ["A learned potential took the relaxation's first steps, and DFT finished it. No distortion of lower symmetry was looked for, except any that an order of spins or orbitals brings, so the crystal may be unstable against one.", "The hull is built from a list of measured and predicted phases of these elements, in the same method. Most of those were relaxed by a learned potential and then loosely by DFT, which in a few left the potential's cell as it was.", "In our tests the cohesive energies of 22 transition metals missed by 0.4 eV per atom on average, and a compound carries its elements' errors in proportion.", "The states at the Fermi level are averaged over about 0.1 eV.", "Our list of phases has no other structure of this formula, so none was compared."], "values": {"formation_energy_eV_per_atom": -0.206, "energy_above_hull_meV_per_atom": 58, "cohesive_energy_eV_per_atom": 5.01, "band_gap_eV": 0.0, "states_at_fermi_level_per_eV_per_atom": 0.83, "unenhanced_sommerfeld_coefficient_mJ_per_K2_per_mol_of_atoms": 1.95, "density_g_per_cm3": 6.66, "volume_Å3_per_atom": 20.55, "magnetic_order": "none", "dimensions_of_bonding": 3, "is_polar": false, "nearest_neighbours_Å": {"Ni–C": 1.81, "La–C": 2.67, "La–Cu": 3.22}, "neighbours": {"La": "2 C at 2.67 Å (180° apart), 4 Ni at 3.22 Å, 4 Cu at 3.22 Å and 6 La (2 at 3.62 and 4 at 3.77 Å)", "Ni": "2 C at 1.81 Å (180° apart) and 8 La at 3.22 Å", "Cu": "8 La at 3.22 Å", "C": "2 Ni at 1.81 Å (180° apart) and 4 La at 2.67 Å [CNi₂La₄ octahedron]"}, "shortest_distances_of_other_pairs_Å": {"Ni–Ni": 3.62, "Cu–Cu": 3.62, "Ni–Cu": 3.77}, "lowest_mixture_of_other_formulas": [{"formula": "LaCu2", "space_group": "P6/mmm", "share_of_atoms": 0.3, "formation_energy_eV_per_atom": -0.195, "structure_is_from": "the Materials Project"}, {"formula": "La4Ni3C5", "space_group": "C2/m", "share_of_atoms": 0.3, "formation_energy_eV_per_atom": -0.321, "structure_is_from": "Alexandria"}, {"formula": "LaNi", "space_group": "Cmcm", "share_of_atoms": 0.25, "formation_energy_eV_per_atom": -0.264, "structure_is_from": "the Materials Project"}, {"formula": "LaC", "space_group": "P-1", "share_of_atoms": 0.15, "formation_energy_eV_per_atom": -0.287, "structure_is_from": "Alexandria"}], "energy_above_that_mixture_meV_per_atom": 58}, "structure": {"cell": {"a": 5.33, "c": 3.617}, "sites": [["La", "2e", 0, 0.5, 0.5], ["Ni", "1a", 0, 0, 0], ["Cu", "1c", 0.5, 0.5, 0], ["C", "1b", 0, 0, 0.5]], "relaxed_in": "r²SCAN", "before_relaxation": {"source": "a calculated one from the Alexandria database", "space_group": "P4/mmm", "cell": {"a": 5.308, "c": 3.656}, "sites": [["La", "2e", 0, 0.5, 0.5], ["Ni", "1a", 0, 0, 0], ["Cu", "1c", 0.5, 0.5, 0], ["C", "1b", 0, 0, 0.5]]}}, "notes_on_the_results": {"notes": ["The formation energy is relative to double hcp La, ferromagnetic fcc Ni, fcc Cu and graphite.", "No lower state came from starting with parallel or opposed spins."]}, "run_times": {"relaxation_and_ground_state": ["The learned potential PET-OMat, first guess at the structure, which DFT may not use (5 atoms): 10 s on 4 vCPUs (Intel Xeon).", "r²SCAN single point, 12 runs: from 4 s (5 atoms, 300 k-points, light settings) to 32 s (10 atoms, 160 k-points, spin-polarised, light settings) on 4 vCPUs, summing to 2.6 min.", "r²SCAN relaxation, 2 runs (5 atoms, 4 steps): 8 s (350 k-points) and 24 s (882 k-points) on 4 vCPUs (AMD EPYC).", "r²SCAN single point with band energies (5 atoms, 432 k-points, bands at 213 k-points): 17 s on 4 vCPUs (AMD EPYC).", "Together these used 15 vCPU-minutes."]}}